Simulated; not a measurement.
{"formula": "Cu2HgSnS4", "space_group": "I-42m", "property": "phonon spectrum", "method": {"name": "harmonic phonons by finite displacements in r²SCAN", "program": "The DFT code for the forces and phonopy 4.13 for the interpolation, with our own scripts for the force constants and sums", "known_error": "In our tests on crystals that r²SCAN makes metals without moments, the entropy at 298 K was typically 2% from the measured one and at worst 13% too low (13 crystals), the highest optical frequency at Γ, without any longitudinal shift, typically 4% and at worst 14% (14), and the zone's boundary wasn't tested."}, "notes": ["The force constants are from frozen waves at 4 distinct wavevectors, on a superlattice that is at least 11 Å across.", "The electrons are smeared by 0.15 eV, which weakens any anomaly that comes from the Fermi surface.", "The sums over the modes are given whether or not the crystal survives to each temperature, and leave out anharmonicity, thermal expansion and the electrons' part.", "The k-points can move a metal's low modes far: in our tests a denser mesh raised one by half in one metal, and made a large imaginary one real in another.", "An instability that the Fermi surface causes between the calculated wavevectors could be missed, as could a weak one to a uniform strain.", "The Debye temperature is that of a Debye spectrum with the same mean frequency, and can lie far from the usual one, which rests on the sound waves.", "The dispersion's lines are in the reciprocal axes of the conventional cell, and run from Γ up to the wave that doubles the primitive cell. A point with * is interpolated, which is least sure for the lowest branches, and can make a real mode imaginary.", "Wavevectors q are in the reciprocal axes of the conventional cell.", "The values leave out spin–orbit coupling.", "The remaining notes are on the crystal's structure and ground state.", "r²SCAN puts Cu's and Ag's filled d levels too high, so such a compound's gap is typically 0.6 to 1.1 eV too narrow, and can close."], "caution": "Some of these results are doubtful; see the notes after them.", "values": {"has_imaginary_modes": false, "highest_frequency_cm-1": 351, "optical_frequencies_at_gamma_cm-1": [45, 45, 53, 75, 89, 89, 131, 131, 136, 214, 214, 240, 254, 254, 270, 273, 273, 309, 322, 322, 343], "frequencies_at_zone_boundary_cm-1": {"q = (0, 0, 1)": [32, 32, 42, 60, 60, 67, 81, 81, 110, 113, 138, 138, 236, 236, 239, 239, 248, 255, 261, 287, 317, 321, 321, 350], "q = (1/2, 1/2, 0)": [33, 36, 40, 52, 59, 62, 77, 80, 118, 127, 128, 139, 224, 230, 235, 240, 249, 264, 271, 282, 317, 317, 319, 351], "q = (1/2, 0, 1/2)": [38, 42, 46, 61, 72, 77, 83, 85, 110, 119, 131, 132, 227, 239, 250, 252, 255, 258, 267, 269, 300, 330, 337, 341]}, "dispersion_cm-1": {"(ζ, 0, 0)": {"ζ = 0": [0, 0, 0, 45, 45, 53, 75, 89, 89, 131, 131, 136, 214, 214, 240, 254, 254, 270, 273, 273, 309, 322, 322, 343], "ζ = 1/4*": [28, 34, 43, 53, 60, 64, 74, 89, 89, 130, 131, 135, 220, 227, 241, 252, 254, 267, 270, 273, 304, 325, 329, 341], "ζ = 1/2*": [38, 44, 46, 63, 73, 75, 83, 84, 106, 125, 126, 134, 226, 241, 248, 254, 256, 259, 264, 270, 300, 330, 338, 340], "ζ = 3/4*": [39, 40, 43, 64, 67, 69, 80, 82, 114, 115, 132, 137, 232, 236, 243, 245, 255, 255, 264, 279, 304, 324, 337, 346], "ζ = 1": [32, 32, 42, 60, 60, 67, 81, 81, 110, 113, 138, 138, 236, 236, 239, 239, 248, 255, 261, 287, 317, 321, 321, 350]}, "(ζ, ζ, 0)": {"ζ = 0": [0, 0, 0, 45, 45, 53, 75, 89, 89, 131, 131, 136, 214, 214, 240, 254, 254, 270, 273, 273, 309, 322, 322, 343], "ζ = 1/8*": [22, 23, 37, 46, 55, 58, 73, 88, 89, 130, 132, 136, 217, 221, 241, 251, 257, 266, 272, 275, 306, 321, 328, 342], "ζ = 1/4*": [35, 38, 42, 49, 64, 70, 84, 84, 89, 127, 131, 137, 223, 234, 243, 244, 254, 262, 267, 280, 306, 320, 336, 340], "ζ = 3/8*": [37, 37, 41, 53, 65, 69, 74, 81, 109, 126, 130, 139, 225, 235, 235, 242, 254, 260, 268, 282, 311, 318, 327, 348], "ζ = 1/2": [33, 36, 40, 52, 59, 62, 77, 80, 118, 127, 128, 139, 224, 230, 235, 240, 249, 264, 271, 282, 317, 317, 319, 351]}, "(0, 0, ζ)": {"ζ = 0": [0, 0, 0, 45, 45, 53, 75, 89, 89, 131, 131, 136, 214, 214, 240, 254, 254, 270, 273, 273, 309, 322, 322, 343], "ζ = 1/4*": [16, 16, 30, 46, 46, 54, 74, 88, 88, 132, 132, 135, 216, 216, 240, 253, 253, 265, 272, 278, 311, 321, 321, 344], "ζ = 1/2*": [26, 26, 43, 51, 51, 70, 71, 85, 85, 132, 135, 135, 222, 222, 241, 250, 250, 260, 269, 282, 314, 321, 321, 346], "ζ = 3/4*": [30, 30, 43, 57, 57, 68, 83, 83, 93, 124, 137, 137, 229, 229, 244, 244, 245, 257, 264, 286, 316, 321, 321, 349], "ζ = 1": [32, 32, 42, 60, 60, 67, 81, 81, 110, 113, 138, 138, 236, 236, 239, 239, 248, 255, 261, 287, 317, 321, 321, 350]}}, "density_of_states": {"bin_width_cm-1": 20, "percent_of_modes": [0, 7, 9, 11, 7, 3, 12, 0, 0, 0, 0, 9, 13, 10, 1, 5, 8, 4]}, "mean_frequency_cm-1": 178, "mean_frequency_by_element_cm-1": {"Cu": 109, "Hg": 57, "Sn": 139, "S": 253}, "debye_temperature_of_the_mean_frequency_K": 342, "widest_gap_cm-1": 75, "branch_groups": [{"branches": 12, "range_cm-1": [0, 139], "kinetic_energy_percent": {"Cu": 45, "Hg": 24, "Sn": 20, "S": 11}}, {"branches": 8, "range_cm-1": [214, 287], "kinetic_energy_percent": {"S": 90}}, {"branches": 4, "range_cm-1": [300, 351], "kinetic_energy_percent": {"S": 87, "Sn": 13}}], "zero_point_energy_meV_per_atom": 33.1, "vibrational_free_energy_meV_per_atom": {"50 K": 32, "100 K": 27, "200 K": 5, "298 K": -27, "600 K": -167, "1000 K": -412}, "vibrational_entropy_J_per_K_mol_atoms": {"50 K": 6.0, "100 K": 14.0, "200 K": 26.7, "298 K": 35.6, "600 K": 52.3, "1000 K": 64.8}, "isochoric_heat_capacity_J_per_K_mol_atoms": {"50 K": 8.5, "100 K": 15.0, "200 K": 21.1, "298 K": 23.0, "600 K": 24.4, "1000 K": 24.8}, "isochoric_specific_heat_at_298_K_J_per_g_K": 0.321, "mean_on_site_force_constant_N_per_m": {"Cu": 55, "Hg": 66, "Sn": 199, "S": 131}, "rms_displacement_along_one_axis_at_298_K_Å": {"Cu": 0.135, "Hg": 0.144, "Sn": 0.097, "S": 0.104}, "rms_displacement_along_one_axis_at_0_K_Å": {"Cu": 0.055, "Hg": 0.044, "Sn": 0.039, "S": 0.052}, "rms_displacement_by_axis_at_298_K_Å": {"Cu": {"c": 0.14, "perpendicular to c": 0.132}, "Hg": {"c": 0.144, "perpendicular to c": 0.145}, "Sn": {"c": 0.095, "perpendicular to c": 0.097}, "S": {"c": 0.105, "perpendicular to c": 0.104}}}, "structure": {"cell": {"a": 5.587, "c": 10.931}, "sites": [["Cu", "4d", 0, 0.5, 0.25], ["Hg", "2a", 0, 0, 0], ["Sn", "2b", 0, 0, 0.5], ["S", "8i", 0.2399, 0.2399, 0.3588]], "relaxed_in": "r²SCAN", "starting_structure": "a calculated one from the Materials Project"}, "ground_state": {"method": "r²SCAN", "program": "dft", "energy_above_hull_meV_per_atom": 6, "magnetic_order": "none"}, "notes_on_the_results": {"notes": ["The zone's boundary is listed only where a wave doubles the cell. The softest mode there has 80% of its kinetic energy on Hg, and moves the atoms mostly perpendicular to c. Hg moves furthest.", "It's calculated as a metal, without LO–TO splitting, so if the real crystal has a gap, the top of each band of modes may be too low."]}, "run_times": {"this_property": ["r²SCAN single point (8 atoms, 600 k-points): 22 s on 4 vCPUs (AMD EPYC).", "r²SCAN single point, 34 runs: from 19 s (8 atoms, 600 k-points) to 2.3 min (16 atoms, 300 k-points) on 16 vCPUs (AMD EPYC), summing to 35 min.", "phonopy, phonon spectrum and thermal properties from given force constants (8 atoms): 1 s on 4 vCPUs (AMD EPYC).", "phonopy, phonon density of states from given force constants (8 atoms): 2 s on 4 vCPUs (AMD EPYC).", "phonopy, phonon dispersion from given force constants (8 atoms): 1 s on 4 vCPUs (AMD EPYC).", "Together these used 9.4 vCPU-hours."]}}